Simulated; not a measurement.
{"formula": "SrAg2NiF6", "space_group": "P2_1/c", "property": "magnetic ordering temperature, exchange couplings and magnons", "method": {"name": "r²SCAN+U (U = 2.4 eV on Ni) fit to collinear orders' energies, with a classical Monte Carlo", "program": "The DFT code and UppASD 6.0.2", "known_error": "On oxides and fluorides with a U it was mostly too low, and came within a quarter of the measured ordering temperature for 7 of 9 in our first test but only 1 of 11 in a second, where it gave 0.1 to 2 times the measured one, and it was far too high for a ferromagnetic iodide."}, "notes": ["These values belong to the calculated collinear order, which may well not be the real one, and another order would have others.", "The couplings are from the energies of collinear orders, with the relaxed crystal held. 17 runs were made, in cells of up to 40 atoms. The k-meshes have 16 to 36 points.", "The model leaves out anisotropy, which can hold a collinear order against a small gain.", "The Curie–Weiss temperature is much rougher than an ordering temperature, and can have the wrong sign where couplings compete.", "A coupling's neighbours are the number of such pairs that an atom of its first site has, on average.", "With the same couplings, quantum spins S would have mean-field and Curie–Weiss temperatures (S + 1)/S times as large as these classical ones.", "With a U the couplings and magnons may still be too strong. Classical spins order too low, which can hide that in the temperature.", "The remaining notes are on the crystal's structure and ground state.", "In our tests on five chlorides and bromides, the gap in r²SCAN with a U was up to 1.5 eV too narrow. We have tested no fluoride, whose gap may be several eV too narrow.", "r²SCAN+U can choose the wrong magnetic order, or give one to a crystal that really has none."], "caution": "Some of these results are doubtful; see the notes after them.", "structure": {"cell": {"a": 5.79, "b": 5.989, "c": 10.022, "beta": 123.95}, "sites": [["Ag", "4e", 0.2725, 0.059, 0.7518], ["Sr", "2a", 0, 0, 0], ["Ni", "2d", 0.5, 0, 0.5], ["F", "4e", 0.1535, 0.0567, 0.277], ["F", "4e", 0.2845, 0.6786, 0.0626], ["F", "4e", 0.4025, 0.2217, 0.072]], "relaxed_in": "r²SCAN+U (U = 2.4 eV on Ni)", "starting_structure": "a calculated one from the Alexandria database"}, "values": {"curie_temperature_K": null, "mean_field_temperature_K": null, "curie_weiss_temperature_K": -0.28, "model_keeps_the_order": false, "magnon_bandwidth_meV": null, "mean_spins_with_what_they_induce_μB": {"Ni": 2.0}, "chief_couplings": [{"pair": "Ni–Ni", "distance_Å": 5.79, "neighbours": 2, "J_meV": 0.0}, {"pair": "Ni–Ni", "distance_Å": 5.84, "neighbours": 4, "J_meV": 0.01}, {"pair": "Ni–Ni", "distance_Å": 5.93, "neighbours": 4, "J_meV": 0.0}, {"pair": "Ni–Ni", "distance_Å": 5.99, "neighbours": 2, "J_meV": 0.01}, {"pair": "Ni–Ni", "distance_Å": 8.32, "neighbours": 2, "J_meV": -0.04}, {"pair": "Ni–Ni", "distance_Å": 8.32, "neighbours": 2, "J_meV": -0.01}]}, "ground_state": {"method": "r²SCAN+U", "program": "dft", "energy_above_hull_meV_per_atom": 62, "magnetic_order": "ferromagnetic", "kind_of_order_is_decided_in_this_method": false}, "notes_on_the_results": {"notes": ["They are fitted to E = −Σ J e·e over pairs of unit vectors, so a positive J favours parallel spins. There are 6 couplings, out to 8.3 Å, which take in those of longer bonds. The fit has no separate term for one bond within that reach, at 8.33 Å, so its coupling is either missing or taken in by others. The fit misses the energies by 0.00 meV per spin, where those energies span 0.13 meV per spin. One of the orders lies 0.11 meV per spin below the calculated order.", "All of one atom's couplings add up to: Ni −0.07 meV.", "Cooled in UppASD, the model ends in another collinear order, 0.11 meV per spin below this order. In that state the Ni–Ni pairs at 5.79 Å that are parallel in this order have a mean cosine of −1.00, and the Ni–Ni pairs at 8.32 Å that are parallel in this order have a mean cosine of −1.00.", "In a classical Monte Carlo (UppASD) the cooled state orders at 0.42 K, against 0.55 K in mean field. Since that state isn't the collinear order that was calculated, neither of its temperatures is given as a value.", "The remaining notes are on the crystal's structure and ground state.", "The magnetic order is undecided, since the lowest states are too close to rank with confidence."]}, "run_times": {"this_property": ["r²SCAN+U single point, 16 runs (spin-polarised): from 12 s (20 atoms, 36 k-points) to 40 s (40 atoms, 16 k-points) on 16 vCPUs, summing to 6.2 min.", "r²SCAN+U single point (20 atoms, 36 k-points, spin-polarised): 30 s on 4 vCPUs (AMD EPYC).", "UppASD, classical Heisenberg Monte Carlo temperature scan with the model's ground state (2 spins and 16 couplings per cell, supercells of some thousands of spins): 28 s on 16 vCPUs (AMD EPYC).", "Together these used 1.8 vCPU-hours."]}}